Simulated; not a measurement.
{"formula": "CrPaSb2O8", "space_group": "Cmmm", "property": "Bader charges", "method": {"name": "r²SCAN+U (U = 1 eV on Cr), with Bader's analysis of the density", "program": "our DFT code", "known_error": "In our tests on over 100 crystals, our DFT code's and VASP's mean charges of an element differed by 0.01 e in the median, and by about 0.3 e at most, in perchlorates, where our DFT code's match a calculation with all the electrons."}, "notes": ["A Bader charge is not an oxidation state: in a salt it's usually smaller, and in an alloy it also counts how the atoms share the space.", "Our own script averages the atoms' charges, and gives any maximum of the density on a bond between two like atoms of a non-metal or metalloid to those atoms.", "Electrons between the atoms, as in an electride, count as an atom's unless the density has a maximum there.", "The values leave out spin–orbit coupling.", "The remaining notes are on the crystal's structure and ground state.", "Few compounds of Pa have been made, so a missing competing phase is likelier than usual.", "r²SCAN+U can choose the wrong magnetic order, or give one to a crystal that really has none."], "caution": "The crystal's structure or ground state is in some doubt; see the notes after the results.", "values": {"mean_charges_e": {"Cr": 1.88, "Pa": 2.96, "Sb": 2.52, "O": -1.24}, "mean_basin_volumes_Å3": {"Cr": 8.5, "Pa": 15.9, "Sb": 12.1, "O": 13.5}}, "structure": {"cell": {"a": 6.846, "b": 6.901, "c": 6.64}, "sites": [["Cr", "2a", 0, 0, 0], ["Pa", "2d", 0, 0, 0.5], ["Sb", "4l", 0, 0.5, 0.2336], ["O", "4i", 0, 0.2985, 0], ["O", "4j", 0, 0.3207, 0.5], ["O", "8o", 0.1899, 0, 0.2377]], "relaxed_in": "r²SCAN+U (U = 1 eV on Cr)", "starting_structure": "a calculated one from the Alexandria database"}, "ground_state": {"method": "r²SCAN+U", "program": "our DFT code", "energy_above_hull_meV_per_atom": 205, "magnetic_order": "antiferromagnetic"}, "notes_on_the_results": {"notes": ["The remaining notes are on the crystal's structure and ground state.", "The crystal comes out as a metal with its U, which suits insulators: a U favours moments, and an order of charges or orbitals that would open a gap can be missed."]}, "run_times": {"this_property": ["Our DFT code, r²SCAN+U single point with Bader charges (24 atoms, 288 k-points, spin-polarised): 54 s on 16 vCPUs (Intel Xeon)."]}}